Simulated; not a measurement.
{"formula": "RbTl2NpCl8", "space_group": "P2/m", "property": "Mössbauer parameters", "of": {"nucleus": "237Np"}, "method": {"name": "r²SCAN+rVV10", "program": "dft", "known_error": "In our tests its isomer shifts missed 6 measured ones by 6 mm/s on average, of a range of 92."}, "notes": ["The parameters are for atoms at rest. They are calculated with harder PAW data than usual. Velocities are for the γ ray of 59.54 keV. The coupling is eQVzz, for the ground level's tabulated quadrupole moment Q of +3886 mb (Stone, IAEA, INDC(NDS)-0833, 2021).", "The isomer shift is against NpAl₂, from the density at the nucleus by a straight line that is fitted to the measured shifts of 6 sites. So few sites, of which only one is in a metal, make the known error itself unsure. The one of Np(VI) was missed by 16 mm/s when it was left out of the fit. We haven't compared this nucleus's calculated couplings with measured ones.", "Spin–orbit coupling is left out, which can move the gradients at and beside Tl and Np. In our tests it moved some heavy elements' by next to nothing, and Bi's in Bi₂Se₃ by over half.", "The gradients are those of the magnetic state, whose order, uneven filling of the orbitals or slight distortion can give a site a gradient or an asymmetry that the structure's symmetry forbids.", "The remaining notes are on the crystal's structure and ground state.", "A partly filled 5f shell has several states in r²SCAN, and a calculation can end in one that is up to 0.1 eV per atom above the lowest, with another gap and another ranking of the magnetic orders.", "The ground state's moments on neptunium are the spins alone, without the orbital moments that spin–orbit coupling brings. The real moments on neptunium, and their order, may be quite different, or they may vanish.", "r²SCAN+rVV10 can give a metal moments that are too large, or that the real one lacks, and can choose the wrong order."], "caution": "The crystal's structure or ground state is in some doubt; see the notes after the results.", "values": {"sites": {"Np": {"isomer_shift_mm_per_s": -7, "quadrupole_coupling_mm_per_s": null}}}, "structure": {"cell": {"a": 5.797, "b": 9.474, "c": 7.16, "beta": 109.31}, "sites": [["Rb", "1a", 0, 0, 0], ["Tl", "2l", 0.5, 0.2361, 0.5], ["Np", "1b", 0, 0.5, 0], ["Cl", "2m", 0.5824, 0, 0.2815], ["Cl", "2n", 0.4547, 0.5, 0.2236], ["Cl", "4o", 0.0432, 0.2977, 0.7663]], "relaxed_in": "r²SCAN+rVV10", "starting_structure": "a calculated one from the Alexandria database"}, "ground_state": {"method": "r²SCAN+rVV10", "program": "dft", "energy_above_hull_meV_per_atom": 110, "magnetic_order": "ferromagnetic", "kind_of_order_is_decided_in_this_method": false}, "notes_on_the_results": {"notes": ["At Np the calculation gives a quadrupole coupling eQVzz of +42.26 mm/s, from Vzz = +21.6 at 61° to its shortest bond (to Cl) and η = 0.25, with Vzz in 10²¹ V/m².", "No quadrupole coupling is given as a value, since the f shell may be partly filled, and this calculation can't be relied on for which of its orbitals are filled.", "No hyperfine field is given, since at Np it usually comes mostly from the 5f electrons' orbital moment, which needs spin–orbit coupling.", "The remaining notes are on the crystal's structure and ground state.", "The crystal's relaxation moved far from the starting structure.", "The crystal's strongest bonds, judged by their lengths, formed layers before its relaxation, and now form a three-dimensional network.", "The magnetic order is undecided, since the lowest states are too close to rank with confidence.", "r²SCAN puts the filled 5f levels of neptunium too high and the empty ones too low, which can close a gap, and then makes its magnetic order unreliable. Such salts are usually insulators, so the real crystal may well have a gap."]}, "run_times": {"this_property": ["r²SCAN+rVV10 single point with electric field gradients, 2 runs (12 atoms, spin-polarised, 800 eV cutoff): 8.6 min (252 k-points) and 22 min (504 k-points) on 16 vCPUs (Intel Xeon)."]}}